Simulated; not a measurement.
{"formula": "CeO2", "space_group": "Fm-3m", "property": "relaxed structure and ground state", "method": {"name": "optB86b-vdW", "program": "VASP 6.6.1", "in_general": "The crystal is relaxed with density functional theory in VASP, a plane-wave PAW code, using optB86b-vdW, a nonlocal van der Waals functional, with spin. DFT starts from a learned potential's guess (PET-MAD or PET-OMat) where that lies near the starting structure, and from the starting structure too where the guess goes far. A few collinear magnetic orders are tried wherever a moment survives, and the relaxation keeps the starting symmetry unless such an order lowers it. All this is at 0 K, for perfectly ordered crystals, without zero-point energy, spin–orbit coupling or a Hubbard U. VASP gives the energies, forces and stresses, and our own optimiser moves the atoms and the cell, with the stress corrected for the finite cutoff."}, "values": {"volume_Å3_per_atom": 13.41, "density_g_per_cm3": 7.1, "formation_energy_eV_per_atom": -3.614, "band_gap_eV": 1.87, "least_direct_gap_eV": 1.96, "magnetic_order": "none"}, "structure": {"cell": {"a": 5.439}, "sites": [["Ce", "4a", 0, 0, 0], ["O", "8c", 0.25, 0.25, 0.25]], "relaxed_in": "optB86b-vdW", "starting_structure": "a measured one from the Crystallography Open Database", "before_relaxation": {"space_group": "Fm-3m", "cell": {"a": 5.41}, "sites": [["Ce", "4a", 0, 0, 0], ["O", "8c", 0.25, 0.25, 0.25]]}}, "measured": ["Measured at 295 K: a = 5.410 Å (Artini et al., Inorganic Chemistry, 2015; COD 4343161). The relaxed volume is 1.6% larger."], "notes_on_the_results": {"notes": ["Relaxed CeO₂: space group Fm-3m, 3 atoms in the primitive cell, 13.41 Å³ per atom, 7.10 g/cm³", "Neighbours: Ce has 8 O at 2.36 Å [CeO₈ cube]. O has 4 Ce at 2.36 Å. The shortest Ce–Ce distance is 3.85 Å.", "Formation energy: −3.614 eV per atom, from fcc Ce (space group Fm-3m) and O₂ molecules.", "Magnetism: no moments survive from a start with parallel spins.", "Band gap (optB86b-vdW): 1.87 eV, indirect, from a point near k = (0.53, 0.53, 0) to L. The least direct gap is 1.96 eV, at a point near k = (0.56, 0.56, 0). Here k is in the reciprocal axes of the conventional cell."]}, "run_times": {"this_calculation": ["VASP, optB86b-vdW single point, 2 runs (3 atoms): 14 s (5×5×5 k-mesh, spin-polarised, light settings) and 16 s (8×8×8 k-mesh) on 16 vCPUs (AMD EPYC).", "The learned potential PET-OMat, finite-difference Hessian to precondition DFT's relaxation (3 atoms): 8 s on 4 vCPUs (AMD EPYC).", "VASP, optB86b-vdW relaxation (3 atoms, 5×5×5 k-mesh, 3 steps): 33 s on 16 vCPUs (AMD EPYC).", "VASP, optB86b-vdW single point with band energies (3 atoms, 6×6×6 k-mesh, bands at 91 k-points): 27 s on 16 vCPUs (AMD EPYC).", "Together these used 25 vCPU-minutes."]}}